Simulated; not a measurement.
{"formula": "NaOsAsO6", "space_group": "C2", "property": "effective masses", "method": {"name": "r²SCAN without spin–orbit coupling or phonons, as the bare bands' conductivity masses, averaged over each edge's carriers at 300 K", "program": "The DFT code and BoltzTraP2 26.3.1"}, "notes": ["A carrier's mass is the harmonic mean over directions.", "The distance to the next band is the least at one k-point, among the states within 0.1 eV of the edge.", "Spin–orbit coupling on its heavy atoms can change the masses markedly.", "The moments are held in their order, which a real crystal may have lost at 300 K. Another order, even of nearly the same energy, can halve or double a heavy mass.", "Values are capped at 50 mₑ. A heavier mass is only rough, and the interpolation's noise can make it far too light.", "The remaining notes are on the crystal's structure and ground state.", "With spin–orbit coupling a gap in r²SCAN is usually too narrow, so it needn't be nearer the real one than the gap without.", "The magnetic orders were compared without spin–orbit coupling, which is strong on Os, and can change which is lowest.", "r²SCAN can choose the wrong magnetic order, or give one to a crystal that really has none."], "caution": "Some of these results are doubtful; see the notes after them.", "values": {"electron_mass_mₑ": 9.9, "electron_masses_by_direction_mₑ": {"at 2° from c": 5.8, "along b": 8.5, "at 2° from the normal to the bc plane": "over 50"}, "electron_density_of_states_mass_mₑ": 14, "effective_density_of_conduction_states_at_300_K_per_cm3": 1.3e+21, "distance_to_the_next_conduction_band_of_its_spin_eV": 0.01, "hole_mass_mₑ": 10, "hole_masses_by_direction_mₑ": {"along b": 5.0, "along c": 11, "normal to the bc plane": "over 50"}, "hole_density_of_states_mass_mₑ": 13, "effective_density_of_valence_states_at_300_K_per_cm3": 1.2e+21, "distance_to_the_next_valence_band_of_its_spin_eV": 0.0}, "structure": {"cell": {"a": 11.343, "b": 8.698, "c": 5.024, "beta": 115.81}, "sites": [["Na", "2a", 0, 0, 0], ["Na", "2b", 0, 0.4961, 0.5], ["Os", "4c", 0.2493, 0.8316, 0.7729], ["As", "4c", 0.2368, 0.1637, 0.7127], ["O", "4c", 0.145, 0.3082, 0.4553], ["O", "4c", 0.1451, 0.9994, 0.5142], ["O", "4c", 0.1475, 0.1806, 0.9398], ["O", "4c", 0.1493, 0.5007, 0.0484], ["O", "4c", 0.1497, 0.8028, 0.9761], ["O", "4c", 0.1535, 0.6849, 0.4669]], "relaxed_in": "r²SCAN", "starting_structure": "a calculated one from the Alexandria database"}, "ground_state": {"method": "r²SCAN", "program": "dft", "energy_above_hull_meV_per_atom": 50, "magnetic_order": "antiferromagnetic", "kind_of_order_is_decided_in_this_method": false}, "notes_on_the_results": {"notes": ["Electrons: 5.77 mₑ at 2° from c, 8.54 along b and 86 at 2° from the normal to the bc plane, with a harmonic mean of 9.93. Their density-of-states mass, with all bands and valleys, is 14.2 mₑ. At the edge's own wavevector, the next band of its spin lies 0.06 eV higher. Among the states within 0.1 eV of the edge, that vertical distance falls to about 0.01 eV.", "Holes: 5.02 mₑ along b, 10.7 along c and 130 normal to the bc plane, with a harmonic mean of 10.0. Their density-of-states mass, with all bands and valleys, is 13.2 mₑ. At the edge's own wavevector, the next band of its spin lies 0.11 eV lower. Among the states within 0.1 eV of the edge, that vertical distance falls to zero.", "The gap of these bands, 0.71 eV, is well under HSE06's, 1.88, so their edges may be other states than the real ones, or have other shapes.", "The magnetic cell is twice as large as the crystal's primitive cell. That folds the bands, so the next band can be the same one, brought from another wavevector.", "The remaining notes are on the crystal's structure and ground state.", "The crystal's relaxation began in space group P312 with 9 atoms in the primitive cell, and didn't keep that symmetry.", "The magnetic order is undecided, since the states that were compared may fill their orbitals differently.", "Against the structure on which the magnetic orders were first compared, the lowest one's relaxation shifts atoms by up to 0.18 Å.", "The ground state's band edges weren't searched for again with spin–orbit coupling, so its gap with that may be too wide.", "Without a U, the gap in r²SCAN of a compound with moments on an open d shell can be several times too narrow."], "on_the_method": {"known_error": "We have no test on magnets or on bands as narrow as its electrons' and holes', whose masses depend strongly on the functional, and whose real carriers often hop as small polarons."}}, "run_times": {"this_property": ["r²SCAN single point with band energies, 6 runs (36 atoms, 128 k-points, spin-polarised): from 51 s (bands at 8 k-points) to 11 min (bands at 320 k-points) on 16 vCPUs (Intel Xeon), summing to 29 min.", "BoltzTraP2, band interpolation and Boltzmann transport (36 atoms, 16 bands, 275 irreducible k-points): 9 s on 4 vCPUs (AMD EPYC).", "Together these used 7.7 vCPU-hours."]}}